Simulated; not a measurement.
{"formula": "MgTi2O5", "space_group": "Cmc2_1", "property": "spin–orbit splittings at the band edges", "method": {"name": "r²SCAN with spin–orbit coupling", "program": "dft", "known_error": "In our tests on 11 semiconductors with no atom heavier than tellurium, r²SCAN's split-off energies were typically 5% under the measured ones (in Carrier and Wei, arXiv:cond-mat/0403409), while its gaps are usually too narrow, and its spin splittings have had only one test against measurement (Sakano et al., arXiv:1205.3005)."}, "notes": ["The bands, and so the gap, were made self-consistent with spin–orbit coupling, with no atom moved.", "Coordinates of k are in the reciprocal axes of the conventional cell.", "The remaining notes are on the crystal's structure and ground state.", "In a wide-gap oxide of Ti, V, Nb, Ta, Mo or W, the gap in r²SCAN is typically 0 to 15% below the measured edge of absorption, by our tests."], "values": {"r²SCAN_gap_without_the_coupling_eV": 3.25, "r²SCAN_gap_with_the_coupling_eV": 3.25, "valence_top_at": "near k = (0.23, 0.02, 0)", "conduction_bottom_at": "Γ", "valence_spin_splitting_meV": 0, "conduction_spin_splitting_meV": 0, "conduction_spin_splitting_coefficient_α_eV_Å": "under 0.05"}, "measured": ["Measured on MgTi2O5 (Cmcm): band gap 3.6 eV (298 K).", "Measured on MgTi2O5 (pseudobrookite, Cmcm): band gap 3.4 eV."], "structure": {"cell": {"a": 3.742, "b": 9.848, "c": 9.85}, "sites": [["Mg", "4a", 0, 0.1438, 0], ["Ti", "4a", 0, 0.1348, 0.3787], ["Ti", "4a", 0, 0.1852, 0.6824], ["O", "4a", 0, 0.043, 0.8141], ["O", "4a", 0, 0.0482, 0.5527], ["O", "4a", 0, 0.2539, 0.1974], ["O", "4a", 0, 0.2935, 0.5129], ["O", "4a", 0, 0.3186, 0.8549]], "relaxed_in": "r²SCAN", "starting_structure": "a calculated one from the Materials Project"}, "ground_state": {"method": "r²SCAN", "program": "dft", "energy_above_hull_meV_per_atom": 23, "magnetic_order": "none"}, "notes_on_the_results": {"notes": ["Without the coupling, neither edge is a threefold level that lies clear of the other bands, so no split-off energy is given.", "Spins at the valence edge: the band's two branches lie within 1 meV of each other. The edge is a valley away from the k-points at which time reversal makes them meet, so it has no linear coefficient.", "Spins at the conduction edge: the band's two branches lie within 1 meV of each other. Near Γ they have no splitting that is linear in k, or one with a coefficient under 0.05 eV Å.", "The remaining notes are on the crystal's structure and ground state.", "The crystal lies 23 meV per atom above another structure of this formula, one from the Materials Project in space group Cmcm."]}, "run_times": {"this_property": ["r²SCAN+SOC single point with band energies (16 atoms, 48 k-points, with a search for the band edges over many further k-points): 33 s on 16 vCPUs (AMD EPYC)."]}}